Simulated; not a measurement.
{"formula": "Cs2Mg2W3O12", "space_group": "P2_13", "property": "elastic stiffness", "method": {"name": "r²SCAN, from the stresses under strains of about 1% with the atoms relaxed, at 0 K", "program": "dft", "known_error": "In our tests of r²SCAN on semiconductors and insulators without moments, the bulk modulus was typically 6% from the measured one (167 crystals), and the shear modulus 4%, mostly too high (57)."}, "notes": ["The constants are the independent ones, in Voigt's notation.", "The first three moduli are a polycrystal's, as Hill's means of Reuss's and Voigt's bounds, and they give the sound speeds and the Debye temperature. The hydrostatic bulk modulus is a single crystal's, in the limit of zero pressure. The minimum conductivity is Cahill's estimate of what vibrations alone would carry in the same solid fully disordered, at high temperature, and isn't the crystal's.", "An elastically stable crystal can still have unstable vibrations.", "The values leave out spin–orbit coupling.", "The remaining notes are on the crystal's structure and ground state.", "In a wide-gap oxide of Ti, V, Nb, Ta, Mo or W, the gap in r²SCAN is typically 0 to 15% below the measured edge of absorption, by our tests."], "structure": {"cell": {"a": 10.913}, "sites": [["Cs", "4a", 0.0719, 0.0719, 0.0719], ["Cs", "4a", 0.2925, 0.2925, 0.2925], ["Mg", "4a", 0.5872, 0.5872, 0.5872], ["Mg", "4a", 0.8634, 0.8634, 0.8634], ["W", "12b", 0.0516, 0.7238, 0.1265], ["O", "12b", -0.0006, 0.0708, 0.3547], ["O", "12b", 0.0136, 0.9627, 0.8005], ["O", "12b", 0.0281, 0.8028, 0.2671], ["O", "12b", 0.0794, 0.2078, 0.7311]], "relaxed_in": "r²SCAN", "starting_structure": "a measured one from the Crystallography Open Database"}, "values": {"bulk_modulus_GPa": 43.5, "shear_modulus_GPa": 30.4, "young_modulus_GPa": 74.0, "poisson_ratio": 0.22, "elastically_stable": true, "elastic_constants_GPa": {"C11": 88.4, "C12": 21.1, "C44": 28.5}, "density_g_per_cm3": 5.41, "hydrostatic_bulk_modulus_GPa": 43.5, "bulk_modulus_bounds_GPa": [43.5, 43.5], "shear_modulus_bounds_GPa": [30.3, 30.6], "universal_anisotropy_index": 0.04, "bulk_over_shear_modulus": 1.43, "young_moduli_along_x_y_z_GPa": [80.3, 80.3, 80.3], "linear_compressibilities_along_x_y_z_per_TPa": [7.66, 7.66, 7.66], "longitudinal_sound_speed_km_per_s": 3.94, "transverse_sound_speed_km_per_s": 2.37, "mean_sound_speed_km_per_s": 2.62, "debye_temperature_K": 303, "minimum_lattice_thermal_conductivity_W_per_m_K": 0.73}, "ground_state": {"method": "r²SCAN", "program": "dft", "energy_above_hull_meV_per_atom": 0, "magnetic_order": "none"}, "run_times": {"this_property": ["r²SCAN relaxation in a fixed cell for the elastic constants, 2 runs (76 atoms, 3×3×3 k-mesh, 5 steps): 7 s each on one H100 GPU.", "r²SCAN relaxation in a fixed cell for the elastic constants (76 atoms, 3×3×3 k-mesh, 4 steps): 63 s on 16 vCPUs (AMD EPYC).", "Together these used 17 vCPU-minutes and 15 s of an H100."]}}